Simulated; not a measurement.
{"formula": "ScAuZn11", "space_group": "C2/m", "property": "plasma frequency and Fermi velocity", "method": {"name": "r²SCAN", "program": "The DFT code and BoltzTraP2 26.3.1", "known_error": "In our tests on 28 metals, its plasma frequencies missed the measured ones by 13% in the median and were mostly too high, most of all in the magnets Fe and FeSn, at 1.7 and 2.6 times the measured."}, "notes": ["BoltzTraP2 interpolated the bands from 6422 irreducible k-points. The sums over the Fermi surface are at 300 K, without spin–orbit coupling. The plasma frequency is Drude's, unscreened. All electrons are taken to have one mean free path λ, which isn't calculated. Correlations that make electrons heavier are left out."], "values": {"plasma_frequency_eV": 5.56, "rms_fermi_velocity_1e5_m_per_s": 8.37, "resistivity_times_mean_free_path_1e-16_ohm_m2": 14.1, "lowest_plasma_frequency_eV": 4.98, "highest_plasma_frequency_eV": 6.41, "resistivity_times_mean_free_path_along_best_axis_1e-16_ohm_m2": 11.3, "resistivity_times_mean_free_path_along_worst_axis_1e-16_ohm_m2": 16.5}, "structure": {"cell": {"a": 5.124, "b": 12.388, "c": 6.695, "beta": 112.41}, "sites": [["Sc", "2a", 0, 0, 0], ["Au", "2c", 0, 0, 0.5], ["Zn", "2d", 0, 0.5, 0.5], ["Zn", "4e", 0.25, 0.25, 0], ["Zn", "8j", 0.0958, 0.3924, 0.2091], ["Zn", "8j", 0.1812, 0.1778, 0.3497]], "relaxed_in": "r²SCAN", "starting_structure": "a calculated one from the Alexandria database"}, "ground_state": {"method": "r²SCAN", "program": "dft", "energy_above_hull_meV_per_atom": 23, "magnetic_order": "none"}, "notes_on_the_results": {"notes": ["The plasma frequency is 6.41 eV at 6° from a, 5.17 at 6° from the normal to the ab plane and 4.98 along b, with a root mean square of 5.56. On their own k-mesh, these sums have 0.26 states per eV and atom at the Fermi level.", "The resistivity times λ is 11.3 × 10⁻¹⁶ Ω m² at 4° from a, 15.6 at 4° from the normal to the ab plane and 16.5 along b, with a harmonic mean of 14.1."]}, "run_times": {"this_property": ["r²SCAN single point with band energies, 13 runs (13 atoms, 240 k-points): from 14 s (bands at 125 k-points) to 60 s (bands at 1,606 k-points) on 16 vCPUs (AMD EPYC), summing to 7.5 min.", "BoltzTraP2, band interpolation and Boltzmann transport, 4 runs (13 atoms, 7 bands): from 9 s (125 irreducible k-points) to 46 s (2,390 irreducible k-points) on 4 vCPUs (AMD EPYC), summing to 82 s.", "BoltzTraP2, band interpolation and Boltzmann transport (13 atoms, 7 bands, 6,422 irreducible k-points): 2.1 min on 32 vCPUs (AMD EPYC).", "Together these used 3.2 vCPU-hours."]}}